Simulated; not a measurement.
{"formula": "CsKNbCl6", "space_group": "P-31c", "property": "band gap", "method": {"name": "HSE06, without phonons or spin–orbit coupling", "program": "dft", "known_error": "In our one test on a magnet of a 4d or 5d metal HSE06's gap was about 2 eV wider than the measured one, and in 44 magnetic insulators of 3d metals it missed by 0.7 eV on average."}, "notes": ["An atomic sphere holds only a third to three quarters of a 4d or 5d ion's spin.", "The remaining notes are on the crystal's structure and ground state.", "r²SCAN+rVV10 can choose the wrong magnetic order, or give one to a crystal that really has none."], "caution": "The crystal's structure or ground state is in some doubt; see the notes after the results.", "structure": {"cell": {"a": 7.582, "c": 12.627}, "sites": [["Cs", "2b", 0, 0, 0], ["K", "2c", "1/3", "2/3", 0.25], ["Nb", "2d", "2/3", "1/3", 0.25], ["Cl", "12i", 0.0669, 0.4135, 0.6379]], "relaxed_in": "r²SCAN+rVV10", "starting_structure": "a calculated one from the Alexandria database"}, "values": {"band_gap_eV": 1.66, "gap_type": "direct", "valence_top_at": "Γ", "conduction_bottom_at": "Γ", "least_direct_gap_eV": 1.66, "sizes_of_the_largest_moments_within_atomic_spheres_μB": {"Nb": 0.64}}, "ground_state": {"method": "r²SCAN+rVV10", "program": "dft", "energy_above_hull_meV_per_atom": 92, "band_gap_eV": 0.47, "magnetic_order": "ferromagnetic", "kind_of_order_is_decided_in_this_method": false}, "notes_on_the_results": {"notes": ["Both edges belong to the majority spin.", "The valence bands are as high at M, to within 0.01 eV.", "The remaining notes are on the crystal's structure and ground state.", "The magnetic order is undecided, since the lowest states are too close to rank with confidence. The spins lie 7.6 Å or more apart and hardly couple, so they would be paramagnetic at all but the lowest temperatures.", "The gap depends on the order: in r²SCAN+rVV10 and on the same k-points, another state, with opposed spins and no net moment, has a gap that is 0.09 eV wider.", "A distortion to a lower symmetry strains the crystal by up to 0.3% and shifts atoms by up to 0.05 Å, which is averaged out in the structure that is given."]}, "run_times": {"this_property": ["HSE06 single point with band energies (18 atoms, 18 k-points, bands at 4 k-points, spin-polarised): 70 s on 32 vCPUs (Intel Xeon)."]}}